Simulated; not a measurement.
{"formula": "Na5Am3O8", "space_group": "R-3m", "property": "relaxed structure and formation energy", "method": {"name": "r²SCAN", "program": "dft", "known_error": "On compounds of Pa to Cm in our tests, with or without rVV10, it missed over 50 measured formation enthalpies by 0.07 to 0.08 eV per atom and 147 volumes by 2.2% on average."}, "notes": ["DFT took every step of the relaxation. No distortion of lower symmetry was looked for, except any that an order of spins or orbitals brings, so the crystal may be unstable against one.", "The values with spin–orbit coupling rest on a further run, with no atom moved and the spins started along c. All the others leave it out. With Pa to Cm we haven't tested the coupling's effect on the formation energy against measurement, and it can differ much between functionals and between programs.", "The hull is built from a list of measured and predicted phases of these elements, in the same method. Most of those were relaxed by a learned potential and then loosely by DFT, which in a few left the potential's cell as it was.", "In our tests the cohesive energies of Th to Cm missed by up to 1 eV per atom.", "The density takes Am's mass number as 243.", "The states at the Fermi level are averaged over about 0.1 eV.", "A label such as Na1 counts that element's sites, in the structure's order.", "The formation energy is relative to bcc Na, distorted double hcp Am (antiferromagnetic in r²SCAN, unlike the real metal) and O₂ molecules.", "Our list of phases has no other structure of this formula, so none was compared.", "Nearly all the compounds of Am from which the hull is built are copies of like elements' compounds, so a missing competing phase is likelier than usual.", "A partly filled 5f shell has several states in r²SCAN, and a calculation can end in one that is up to 0.1 eV per atom above the lowest, with another gap and another ranking of the magnetic orders. In our tests against measurement, r²SCAN bound trivalent americium too weakly, by about 0.8 eV for each Am atom, and tetravalent by 0.4. So it can make americium divalent where it really isn't.", "The moments on americium are the spins alone, without the orbital moment, which opposes the spin and is usually as large or larger. The real moments on americium, and their order, may be quite different, or they may vanish.", "Americium has no stable isotope, so this crystal is radioactive.", "r²SCAN can give a metal moments that are too large, or that the real one lacks, and can choose the wrong order."], "caution": "Some of these results are doubtful; see the notes after them.", "structure": {"cell": {"a": 6.916, "c": 16.337}, "sites": [["Na", "3a", 0, 0, 0], ["Na", "3b", 0, 0, 0.5], ["Na", "9d", 0.5, 0, 0.5], ["Am", "9e", 0.5, 0, 0], ["O", "6c", 0, 0, 0.258], ["O", "18h", 0.1548, 0.8452, 0.596]], "relaxed_in": "r²SCAN", "before_relaxation": {"source": "a guess, made by putting other elements into another crystal's structure, with its cell estimated from like compounds, by learned potentials and a fit to DFT's volumes", "left_out_as_compressed": true, "compared_with": "the relaxed cell, which is over 3% larger"}}, "values": {"formation_energy_eV_per_atom": -2.424, "energy_above_hull_meV_per_atom": 16, "cohesive_energy_eV_per_atom": 4.61, "band_gap_eV": 0.0, "states_at_fermi_level_per_eV_per_atom": 0.54, "unenhanced_sommerfeld_coefficient_mJ_per_K2_per_mol_of_atoms": 1.26, "density_g_per_cm3": 7.16, "volume_Å3_per_atom": 14.1, "magnetic_order": "ferromagnetic", "kind_of_order_is_decided_in_this_method": false, "net_moment_μB_per_formula_unit": 16.0, "formation_energy_with_spin_orbit_eV_per_atom": -2.491, "band_gap_with_spin_orbit_eV": 0.0, "states_at_fermi_level_with_spin_orbit_per_eV_per_atom": 0.43, "dimensions_of_bonding": 3, "is_polar": false, "nearest_neighbours_Å": {"Am–O": 2.25, "Na–O": 2.43}, "neighbours": {"Na1": "6 O at 2.43 Å [NaO₆ octahedron, angles 81 to 99°]", "Na2": "6 O at 2.43 Å [NaO₆ octahedron, angles 83 to 97°]", "Na3": "6 O (2 at 2.49 and 4 at 2.60 Å) [NaO₆ octahedron, angles 86 to 94°]", "Am": "6 O (4 at 2.25 and 2 at 2.35 Å) [AmO₆ octahedron, angles 82 to 98°]", "O1": "3 Am at 2.35 Å and 3 Na at 2.49 Å", "O2": "2 Am at 2.25 Å and 4 Na (2 at 2.43 and 2 at 2.60 Å)"}, "shortest_distances_of_other_pairs_Å": {"Na–Na": 3.38, "Na–Am": 3.38, "Am–Am": 3.46}, "lowest_mixture_of_other_formulas": [{"formula": "Na2AmO3", "space_group": "C2/c", "share_of_atoms": 0.75, "formation_energy_eV_per_atom": -2.386, "structure_is_by_analogy": true}, {"formula": "NaAmO2", "space_group": "I4_1/amd", "share_of_atoms": 0.25, "formation_energy_eV_per_atom": -2.602, "structure_is_by_analogy": true}], "energy_above_that_mixture_meV_per_atom": 16}, "notes_on_the_results": {"notes": ["Through their 6 O, Na1 and Na2 each share edges with 6 Na and 6 Am, and corners with 6 Na (Na–O–Na 168°). Through its 6 O, Na3 shares edges with 8 Na and 4 Am, and corners with 6 Am. Through its 6 O, Am shares edges with 8 Na and 4 Am, and corners with 6 Na.", "The relaxed crystal is itself among the listed phases, one built by analogy with a form of Na₅Ce₃O₈.", "The magnetic order is undecided, since the lowest states are too close to rank with confidence.", "r²SCAN puts the filled 5f levels of americium too high and the empty ones too low, which can close a gap, and then makes its magnetic order unreliable. Such salts are usually insulators, so the real crystal may well have a gap."]}, "run_times": {"relaxation_and_ground_state": ["r²SCAN single point, 3 runs (16 atoms, spin-polarised): from 19 s (50 k-points) to 35 s (128 k-points, light settings) on 4 vCPUs, summing to 89 s.", "r²SCAN single point, 11 runs (spin-polarised): from 17 s (16 atoms, 256 k-points, light settings) to 2.8 min (64 atoms, 64 k-points, light settings) on 16 vCPUs, summing to 11 min.", "r²SCAN relaxation (16 atoms, 6×6×6 k-mesh, spin-polarised, 8 steps): 98 s on 16 vCPUs (Intel Xeon).", "r²SCAN single point with band energies, 2 runs (16 atoms, 484 k-points, spin-polarised): 24 s (bands at 9 k-points) and 47 s (bands at 111 k-points) on 16 vCPUs.", "r²SCAN single point with density of states (16 atoms, 108 k-points, 864-point k-mesh for the density of states, spin-polarised): 15 s on 16 vCPUs (AMD EPYC).", "r²SCAN+SOC single point with density of states (16 atoms, 108 k-points, 864-point k-mesh for the density of states): 3.9 min on 16 vCPUs (Intel Xeon).", "Together these used 5.0 vCPU-hours."]}}